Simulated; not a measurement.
{"formula": "MgRuPtGa", "space_group": "Pmmm", "property": "Mössbauer parameters", "of": {"nucleus": "99Ru"}, "method": {"name": "r²SCAN", "program": "dft", "known_error": "In our tests its isomer shifts missed 11 measured ones by 0.06 mm/s on average, of a range of 1.9."}, "notes": ["The parameters are for atoms at rest. Velocities are for the γ ray of 89.4 keV. The coupling is eQVzz, for the excited level's tabulated quadrupole moment Q of +231 mb (Stone, IAEA, INDC(NDS)-0833, 2021).", "The isomer shift is against Ru metal, from the density at the nucleus by a straight line that is fitted to the measured shifts of 11 sites. Four of those are complex ions, which we calculated in salts of our own choice. We haven't compared this nucleus's calculated couplings with measured ones.", "Spin–orbit coupling is left out, which can move the gradients at and beside Pt. In our tests it moved some heavy elements' by next to nothing, and Bi's in Bi₂Se₃ by over half."], "values": {"sites": {"Ru": {"isomer_shift_mm_per_s": -0.62, "quadrupole_coupling_mm_per_s": 0.22, "Vzz_1e21_V_per_m2": 2.82, "asymmetry": 0.59, "Vzz_axis": "along b"}}}, "structure": {"cell": {"a": 3.251, "b": 4.13, "c": 4.287}, "sites": [["Mg", "1a", 0, 0, 0], ["Ru", "1d", 0.5, 0, 0.5], ["Pt", "1f", 0.5, 0.5, 0], ["Ga", "1g", 0, 0.5, 0.5]], "relaxed_in": "r²SCAN", "starting_structure": "a calculated one from the Alexandria database"}, "ground_state": {"method": "r²SCAN", "program": "dft", "energy_above_hull_meV_per_atom": 75, "magnetic_order": "none"}, "notes_on_the_results": {"notes": ["By Löwdin's projections, Ru's d orbitals hold 7.74 electrons, and dxy + dx²−y² − (dxz + dyz)/2 − dz² is +0.19, with z along the axis of Vzz. These counts move charge from anions to cations, so they compare only between sites with like neighbours, and to about 0.03 electron. A positive imbalance makes Vzz more positive, but uneven p orbitals, which aren't counted, often outweigh it."]}, "run_times": {"this_property": ["r²SCAN single point with electric field gradients, 2 runs (4 atoms): 17 s (6,552 k-points) and 28 s (17,100 k-points) on 16 vCPUs (Intel Xeon).", "r²SCAN single point (4 atoms, 3,600 k-points): 45 s on 4 vCPUs (Intel Xeon).", "Together these used 15 vCPU-minutes."]}}